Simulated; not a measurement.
{"formula": "ScAlO3", "space_group": "P2_1/m", "property": "lattice thermal conductivity", "of": {"temperature_K": 300}, "method": {"name": "the phonons' Boltzmann equation with three-phonon, four-phonon and isotope scattering, and wave-like tunnelling between branches, on forces from r²SCAN", "program": "The DFT code, phono3py 4.13 and FourPhonon 1.3, with our own scripts for the force constants", "known_error": "In our test of r²SCAN near 300 K on 44 crystals that are bonded in three dimensions, it lay typically 13% above single crystals' measured values and 50% above polycrystals', and one in ten was off by a factor of 2."}, "notes": ["The crystal is taken as perfectly ordered, and any mixing of its elements on one kind of site, as in a solid solution, would usually lower the conductivity, and greatly if their masses differ widely.", "The conductivity is a mean over directions, for the perfect lattice as it is at 0 K, whether or not that survives to this temperature.", "The force constants were fitted to the forces in 142 randomly displaced supercells, with Born charges found by perturbation theory with r²SCAN.", "The strongest bonds set the cubic forces' share, which says little of a loosely held atom.", "The carriers' medians are weighted by the heat that each mode carries, and that of the free path needn't be the product of the other two. These medians follow whichever modes still carry the heat, so more scattering can raise them.", "Branches are counted from the lowest at each wavevector.", "The phonons' mesh has 945 wavevectors, and a listed mode's share of the heat is that of all its equivalent wavevectors together. The modes nearest Γ also stand for the longer waves that the mesh misses, so their shares, and those of the lowest frequencies, depend on the mesh.", "Tunnelling between branches is in the conductivity, and is left out of the shares of the heat and of the medians.", "The grains' walls are taken to scatter every phonon. The values by axis within one grain have the bulk crystal's tunnelling.", "An element's sites are numbered in the order in which the structure lists them.", "Wavevectors q are in the reciprocal axes of the conventional cell.", "The remaining notes are on the crystal's structure and ground state.", "The gap in r²SCAN is typically 20 to 30% too narrow, by our tests."], "structure": {"cell": {"a": 5.157, "b": 3.236, "c": 7.434, "beta": 107.38}, "sites": [["Sc", "2e", 0.0477, 0.25, 0.3257], ["Al", "2e", 0.475, 0.25, 0.8347], ["O", "2e", 0.1943, 0.25, 0.6122], ["O", "2e", 0.6507, 0.25, 0.1063], ["O", "2e", 0.7651, 0.25, 0.7575]], "relaxed_in": "r²SCAN", "starting_structure": "a calculated one from the Alexandria database"}, "values": {"conductivity_W_per_m_K": 29, "conductivity_by_axis_W_per_m_K": {"a": 25, "b": 37, "c": 26}, "principal_conductivities_W_per_m_K": [24, 27, 37], "isotopically_pure_conductivity_W_per_m_K": 29, "conductivity_in_100_nm_grains_W_per_m_K": 15, "conductivity_by_axis_within_one_100_nm_grain_W_per_m_K": {"a": 13, "b": 20, "c": 12}, "frequency_below_which_heat_is_carried_in_100_nm_grains_cm-1": {"50%": 151, "90%": 344}, "percent_of_heat_by_the_lowest_three_branches_in_100_nm_grains": 60, "lattice_thermal_diffusivity_mm2_per_s": 12, "isochoric_heat_capacity_MJ_per_m3_K": 2.43, "heat_carriers": {"median_free_path_nm": 90, "median_speed_km_per_s": 4.7, "median_lifetime_ps": 18, "percent_of_heat_capacity_that_carries_half_the_heat": 1.1}, "frequency_below_which_heat_is_carried_cm-1": {"50%": 97, "90%": 253}, "percent_of_heat_by_frequency_cm-1": {"0 to 50": 20, "50 to 100": 31, "100 to 150": 20, "150 to 200": 11, "200 to 250": 7, "250 to 300": 4, "300 to 350": 2, "350 to 400": 1, "over 400": 4}, "percent_of_heat_by_branch": {"1": 29, "2": 32, "3": 17, "4": 6, "5": 4, "6": 2, "7 to 30": 11}, "modes_that_carry_the_most_heat": [{"branch": 2, "at": "q = (0, 1/15, 0)", "equivalent_wavevectors": 2, "frequency_cm-1": 42, "speed_km_per_s": 6.1, "lifetime_ps": 210, "percent_of_heat": 3.6}, {"branch": 2, "at": "q = (0, 0, 1/7)", "equivalent_wavevectors": 2, "frequency_cm-1": 39, "speed_km_per_s": 5.9, "lifetime_ps": 230, "percent_of_heat": 3.5}, {"branch": 1, "at": "q = (1/9, 0, 0)", "equivalent_wavevectors": 2, "frequency_cm-1": 38, "speed_km_per_s": 5.3, "lifetime_ps": 200, "percent_of_heat": 2.7}, {"branch": 2, "at": "q = (1/9, 1/15, −1/7)", "equivalent_wavevectors": 4, "frequency_cm-1": 55, "speed_km_per_s": 5.1, "lifetime_ps": 90, "percent_of_heat": 1.9}, {"branch": 1, "at": "q = (1/9, 1/15, −1/7)", "equivalent_wavevectors": 4, "frequency_cm-1": 52, "speed_km_per_s": 5.3, "lifetime_ps": 77, "percent_of_heat": 1.7}, {"branch": 1, "at": "q = (0, 1/15, 1/7)", "equivalent_wavevectors": 4, "frequency_cm-1": 41, "speed_km_per_s": 4.7, "lifetime_ps": 95, "percent_of_heat": 1.6}, {"branch": 1, "at": "q = (0, 0, 1/7)", "equivalent_wavevectors": 2, "frequency_cm-1": 31, "speed_km_per_s": 5.0, "lifetime_ps": 150, "percent_of_heat": 1.6}, {"branch": 3, "at": "q = (0, 1/15, 0)", "equivalent_wavevectors": 2, "frequency_cm-1": 62, "speed_km_per_s": 8.9, "lifetime_ps": 43, "percent_of_heat": 1.6}], "heat_capacity_weighted_anharmonic_linewidth_percent_of_frequency": 1.0, "cubic_forces_at_classical_thermal_displacements_percent_of_harmonic": 13, "four_phonon_percent_of_heat_carrying_phonons_scattering": 3, "tunnelling_percent_of_conductivity": 1}, "ground_state": {"method": "r²SCAN", "program": "dft", "energy_above_hull_meV_per_atom": 31, "magnetic_order": "none"}, "notes_on_the_results": {"notes": ["The direction of the lowest principal value lies 26° from the normal to b and c.", "The conductivity would be 3% higher without four-phonon scattering, and 1% lower in the relaxation-time approximation.", "Our own correction for the longest sound waves, which phono3py's mesh samples poorly, gives 14% of the conductivity.", "By the fitted force constants, the lowest optical mode at Γ is 124 cm⁻¹, with 51% of its kinetic energy on O (29% on O3 and 11% on O1), 34% on Sc and 15% on Al; and the lowest mode of the waves that double the cell, at q = (1/2, 0, 1/2), is 95 cm⁻¹, with 47% of its kinetic energy on Sc, 31% on O (15% on O2 and 14% on O1) and 22% on Al.", "A separate calculation of its harmonic spectrum, by frozen waves, found no imaginary mode at its own wavevectors.", "The remaining notes are on the crystal's structure and ground state.", "Another structure of this formula, a measured one (COD 1544886) in space group Pnma, lies 17 meV per atom below the crystal."]}, "run_times": {"this_property": ["Drawing of randomly displaced supercells: 2 s on 4 vCPUs (AMD EPYC).", "r²SCAN single point, 142 runs: from 8 s (30 atoms, 2×2×2 k-mesh) to 32 s (50 atoms, 2×2×2 k-mesh) on 4 vCPUs (AMD EPYC), summing to 43 min.", "r²SCAN single point, 4 runs (50 atoms): from 8 s (12 k-points) to 16 s (18 k-points) on 16 vCPUs (AMD EPYC), summing to 45 s.", "r²SCAN DFPT permittivity and Born charges with their ground state (10 atoms, 80 k-points, further k-points of its own for the field's response): 7 s on 16 vCPUs (AMD EPYC).", "phono3py and FourPhonon, phonon Boltzmann transport with three-phonon scattering and randomly sampled four-phonon processes, after a fit of force constants to given forces (10 atoms, 945 three-phonon q-points): 5.2 min on 16 vCPUs (AMD EPYC).", "Together these used 4.5 vCPU-hours."]}}